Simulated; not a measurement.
{"formula": "Cs2HgO2", "space_group": "I4/mmm", "property": "dielectric response", "method": {"name": "r²SCAN perturbation theory for the field, and r²SCAN+rVV10 finite displacements for the vibrations, at 0 K", "program": "dft", "known_error": "In our tests against measurements, in r²SCAN, electronic permittivities of main-group and closed-shell compounds were typically 4% too high (65 crystals), and static ones under 20 were 4% off (85, mostly measured at room temperature)."}, "notes": ["The indices and the reflectance, at normal incidence, hold well below the gap and above the vibrations, and the polarisability is by Clausius and Mossotti's relation. A single permittivity is a mean over directions, and the single index and the reflectance follow from the mean electronic permittivity. The principal indices are listed lowest first, and the birefringence is their spread.", "Tensors have x along a and y in the plane of a and b, and a Born tensor is that of the atom at its site's listed position, with a row for each direction of the field.", "The listed frequencies are harmonic, at Γ and transverse, with each degenerate set given once. Stability away from Γ wasn't calculated.", "The values leave out spin–orbit coupling.", "The remaining notes are on the crystal's structure and ground state.", "The gap in r²SCAN+rVV10 is typically 20 to 30% too narrow, by our tests."], "structure": {"cell": {"a": 4.347, "c": 14.501}, "sites": [["Cs", "4e", 0, 0, 0.3355], ["Hg", "2a", 0, 0, 0], ["O", "4e", 0, 0, 0.1354]], "relaxed_in": "r²SCAN+rVV10", "starting_structure": "a measured one from the Crystallography Open Database"}, "values": {"static_permittivity": 7.32, "electronic_permittivity": 3.18, "ionic_permittivity": 4.14, "refractive_index": 1.78, "principal_refractive_indices": [1.702, 1.702, 1.933], "birefringence": 0.231, "reflectance_below_the_gap": 0.079, "electronic_polarisability_Å3_per_formula_unit": 13.8, "static_permittivity_tensor": [[7.28, 0, 0], [0, 7.28, 0], [0, 0, 7.39]], "electronic_permittivity_tensor": [[2.9, 0, 0], [0, 2.9, 0], [0, 0, 3.74]], "born_charges_e": [{"site": "Cs", "mean": 1.37}, {"site": "Hg", "mean": 0.89, "tensor": [[-0.01, 0, 0], [0, -0.01, 0], [0, 0, 2.7]]}, {"site": "O", "mean": -1.81, "tensor": [[-1.36, 0, 0], [0, -1.36, 0], [0, 0, -2.72]]}], "infrared_active_frequencies_cm-1": [66, 88, 210, 617], "permittivity_that_each_adds": [1.69, 0.92, 1.23, 0.29], "other_optical_frequencies_cm-1": [49, 80, 121, 614], "highest_polar_longitudinal_frequency_cm-1": 686}, "ground_state": {"method": "r²SCAN+rVV10", "program": "dft", "energy_above_hull_meV_per_atom": 0, "magnetic_order": "none"}, "notes_on_the_results": {"notes": ["Of the 4.14 that the ions add to the mean permittivity, 1.69 comes from the vibration at 66 cm⁻¹ (kinetic energy 53% Hg and 46% Cs), 1.23 from that at 210 cm⁻¹ (92% O) and 0.92 from that at 88 cm⁻¹ (47% Cs and 46% Hg). The polar vibrations' mean frequency, weighted by what each adds and taken over inverse squares, is 88 cm⁻¹.", "The lowest optical vibration's kinetic energy is 84% Cs and 16% O, and the highest one's 86% O and 14% Hg.", "The structure's symmetry forbids piezoelectricity."]}, "run_times": {"this_property": ["r²SCAN+rVV10 finite-difference Γ-point phonons with their ground state (5 atoms, 100 k-points): 12 s on 16 vCPUs (AMD EPYC).", "r²SCAN DFPT permittivity and Born charges with their ground state (5 atoms, 100 k-points, further k-points of its own for the field's response): 17 s on 4 vCPUs (AMD EPYC).", "Together these used 4.3 vCPU-minutes."]}}